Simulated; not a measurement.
{"formula": "Ti2NiIr", "space_group": "Fm-3m", "property": "orbital make-up of the electronic states", "method": {"name": "r²SCAN, with Löwdin's projections of the states", "program": "our DFT code", "known_error": "In our tests on 61 crystals, our DFT code and VASP agreed within 0.05 eV on a centre and 1 point on a share nine times in ten, but another choice of orbitals often changes a share by 10 to 60% of itself, and typically moves a centre by 0.1 eV, or by 0.3 for an early metal's d and 0.7 for a metal's p."}, "notes": ["Our DFT code projects the states on free atoms' orbitals, made orthogonal by Löwdin's method, and our own script averages over energy, so counts and shares are approximate.", "A shell's centre is the mean energy of the middle 80% of its filled states, over all its element's atoms, and its marks are the means around their 10% and 90% points. Its count includes its share of the bonds, so a formally empty shell has one too.", "Energies are from the Fermi level, and states are counted down to −12 eV, or −17 for Ti 3d. A shell may have gaps between its marks, so its centre is a mean and needn't be a level. Weight in a distant band can pull a mark far out, and the centre too.", "Densities of states are of both spins, and are converged to about 5%, except beside narrow peaks and in dips. Those at the Fermi level are averaged over about 0.1 eV, so beside a steep edge they take in its tail.", "The rest of the states lies in shells that aren't named, such as most elements' outer s, or in no orbital, as between the atoms. Most metals' empty p shells aren't projected on, so their neighbours' counts and shares take in part of that weight.", "These states are calculated without spin–orbit coupling, which would split Ir 5d."], "structure": {"cell": {"a": 6.099}, "sites": [["Ti", "8c", 0.25, 0.25, 0.25], ["Ni", "4a", 0, 0, 0], ["Ir", "4b", 0.5, 0.5, 0.5]], "relaxed_in": "r²SCAN", "starting_structure": "a calculated one from the Alexandria database"}, "values": {"filled_shells": {"Ti 3d": {"electrons_per_atom": 2.9, "centre_eV": -2.78, "lower_mark_eV": -5.1, "upper_mark_eV": -0.3}, "Ni 3d": {"electrons_per_atom": 8.9, "centre_eV": -2.23, "lower_mark_eV": -3.6, "upper_mark_eV": -0.8}, "Ir 5d": {"electrons_per_atom": 7.9, "centre_eV": -4.14, "lower_mark_eV": -5.2, "upper_mark_eV": -2.4}}, "states_at_the_fermi_level_per_eV_per_atom": 0.87, "mean_states_per_eV_per_atom_in_ranges_from_the_fermi_level": {"−1.5 to 0 eV": 0.59, "−0.3 to 0 eV": 0.85, "0 to 0.3 eV": 1.11, "0 to 1.5 eV": 1.56}, "shares_at_the_fermi_level_percent": {"Ti 3d": 61, "Ni 3d": 22, "Ir 5d": 7, "the rest": 10}, "states_at_the_fermi_level_per_eV_per_atom_of_its_element": {"Ti 3d": 1.05, "Ni 3d": 0.77, "Ir 5d": 0.26}}, "ground_state": {"method": "r²SCAN", "program": "our DFT code", "energy_above_hull_meV_per_atom": 37, "magnetic_order": "none"}, "notes_on_the_results": {"notes": ["Within 1.5 eV of the Fermi level the density of states, per eV and atom and averaged over about 0.1 eV, is highest (2.27) at +1.20 eV. Within 1.5 eV of the Fermi level it is lowest (0.19) at −1.10 eV."]}, "run_times": {"this_property": ["Our DFT code, r²SCAN single point with density of states (4 atoms, 10×10×10 k-mesh, 19×19×19 k-mesh for the density of states): 11 s on 4 vCPUs (AMD EPYC)."]}}